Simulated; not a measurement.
{"formula": "ScZr2Fe9", "space_group": "R-3m", "property": "electric field gradients and quadrupole couplings", "method": {"name": "r²SCAN", "program": "dft", "known_error": "In our tests on 74 crystals, none a known magnet or with a U, 83 quadrupole couplings lay typically 10% from the measured ones, but small ones can be far off, and in four salts with nearly degenerate d orbitals Fe's Mössbauer splittings were mostly 1.6 to 3 times too large."}, "notes": ["The gradients are for atoms at rest. Vzz is the tensor's principal value of largest size. A coupling is the size of eQVzz/h, for the isotope's tabulated quadrupole moment Q (Stone, IAEA, INDC(NDS)-0833, 2021). A site's number counts its element's sites in the structure's order.", "At Zr, Fe1, Fe2 and Fe3, a coarser mesh of k-points may change the gradient by up to a quarter, or by 0.04 × 10²¹ V/m² where it is small.", "The gradients are those of the magnetic state, whose order, uneven filling of the orbitals or slight distortion can give a site a gradient or an asymmetry that the structure's symmetry forbids. Where it makes a site's atoms differ, the largest is given. An NQR line leaves out the hyperfine field of that order, which would split it.", "The remaining notes are on the crystal's structure and ground state.", "r²SCAN puts the magnetic metals Cr, Fe and Co too low in energy beside many of their compounds, so one that has been made can seem unstable, most of all where that element is among its competing phases.", "r²SCAN can give a metal moments that are too large, or that the real one lacks, and can choose the wrong order."], "values": {"sites": {"Sc": {"Vzz_1e21_V_per_m2": 2.64, "asymmetry": 0.0, "Vzz_axis": "along c", "isotope": "45Sc", "quadrupole_coupling_size_MHz": 14.0, "highest_NQR_line_MHz": 3.01}, "Zr": {"Vzz_1e21_V_per_m2": 1.9, "asymmetry": 0.0, "isotope": "91Zr", "quadrupole_coupling_size_MHz": 8.09, "highest_NQR_line_MHz": 2.43}, "Fe1": {"Vzz_1e21_V_per_m2": -5.53, "asymmetry": 0.0}, "Fe2": {"Vzz_1e21_V_per_m2": -6.54, "asymmetry": 0.0}, "Fe3": {"Vzz_1e21_V_per_m2": -5.3, "asymmetry": 0.61}}}, "structure": {"cell": {"a": 4.98, "c": 23.971}, "sites": [["Sc", "3a", 0, 0, 0], ["Zr", "6c", 0, 0, 0.1418], ["Fe", "3b", 0, 0, 0.5], ["Fe", "6c", 0, 0, 0.3329], ["Fe", "18h", 0.166, 0.834, 0.2503]], "relaxed_in": "r²SCAN", "starting_structure": "a calculated one from the Alexandria database"}, "ground_state": {"method": "r²SCAN", "program": "dft", "energy_above_hull_meV_per_atom": 40, "magnetic_order": "ferrimagnetic"}, "run_times": {"this_property": ["r²SCAN single point with electric field gradients, 2 runs (12 atoms, spin-polarised): 25 s (500 k-points) and 57 s (1,323 k-points) on 16 vCPUs (AMD EPYC)."]}}